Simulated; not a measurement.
{"formula": "Bi5CuS8", "space_group": "C2", "property": "quasiparticle band gap", "method": {"name": "G₀W₀ from HSE06 with the DFT code's correction for the incomplete basis, without phonons or spin–orbit coupling", "program": "The DFT code, with the basis correction from", "known_error": "In our tests on 40 compounds of Cu, G₀W₀ from HSE06 with the basis correction and the self-energy's diagonal alone missed 27 measured band gaps by 0.2 eV on average (by 5% in the median) and by 0.9 at worst, and was too wide in 20 and too narrow in 7. It lay from 0.15 eV above to 0.96 eV above the 13 measured optical gaps, which excitons can lower, and differed from them by 14% in the median. Spin–orbit coupling was included in 1 of those tests."}, "notes": ["Spin–orbit coupling on Bi can narrow the gap by tenths of an eV or more where its p or d states form a band edge, above all a degenerate one.", "Coordinates of k are in the reciprocal axes of the conventional cell."], "values": {"band_gap_eV": 0.77, "gap_type": "indirect, but nearly direct", "valence_top_at": "near k = (0, 0.28, 0)", "conduction_bottom_at": "zone-boundary point k = (1, 0, −0.5)", "least_direct_gap_eV": 0.83, "least_direct_gap_at": "zone-boundary point k = (1, 0, −0.5)", "numerical_error_eV": 0.25, "quasiparticle_weight_at_valence_top": 0.74, "quasiparticle_weight_at_conduction_bottom": 0.8, "gap_between_the_same_states_in_HSE06_eV": 0.75, "gap_between_the_same_states_with_bare_exchange_eV": 6.7, "band_gap_with_spin_orbit_eV": null}, "structure": {"cell": {"a": 13.155, "b": 4.054, "c": 14.283, "beta": 114.47}, "sites": [["Bi", "2a", 0, 0, 0], ["Bi", "4c", 0.1561, 0.5033, 0.8447], ["Bi", "4c", 0.2154, 0.5461, 0.3655], ["Cu", "2b", 0, 0.7221, 0.5], ["S", "4c", 0.0061, 0.9959, 0.8052], ["S", "4c", 0.1259, 1.0018, 0.4523], ["S", "4c", 0.1424, 0.5185, 0.6531], ["S", "4c", 0.1631, 0.4933, 0.0681]], "relaxed_in": "r²SCAN", "starting_structure": "a calculated one from the Materials Project"}, "ground_state": {"method": "r²SCAN", "program": "dft", "energy_above_hull_meV_per_atom": 11, "band_gap_eV": 0.27, "band_gap_with_spin_orbit_eV": 0.0, "magnetic_order": "none"}, "notes_on_the_results": {"notes": ["On 15 k-points, with the screening and the empty bands cut off at 100 eV, G₀W₀'s gap is an unconverged 0.46 eV between the final edge states. Extrapolating the mesh, from 5 and 15 points, changes that by −0.04 eV. The DFT code's own correction for the incomplete basis, taken from two further runs on that finer mesh, one without it and one with it and with the program's own choice of bands and screening cutoff, changes it by +0.34 eV. An edge lies between the mesh's points, where the correction is interpolated. The numerical error is about ±0.25 eV, mostly from the basis. The basis's share of that error isn't measured for this crystal, but is taken as 40% of the correction, and at least 0.25 eV.", "The compact d levels of Cu converge very slowly with the basis in GW, so where they form a band edge, the gap rests on the DFT code's correction for that basis, and may be off by a few tenths of an eV.", "The gap with spin–orbit coupling isn't given as a value. The coupling leaves r²SCAN with little or no gap. Adding its shifts all the same would leave 0.46 eV, which may be far out.", "As is usual, this G₀W₀ takes only the self-energy's diagonal, and linearises the quasiparticle equation. The weights Z are from the runs without the basis correction.", "The DFT code gives the quasiparticle levels and their correction for the basis, and our own scripts extrapolate them in k-points and interpolate them onto a denser mesh of k-points."]}, "run_times": {"this_property": ["G₀W₀@HSE06 quasiparticle energies with their ground state (14 atoms, 5 k-points, 858 bands, 100 eV screening cutoff): 2.6 min on 4 vCPUs (Intel Xeon).", "G₀W₀@HSE06 quasiparticle energies with their ground state (14 atoms, 15 k-points, 858 bands, 100 eV screening cutoff): 63 s on 16 vCPUs (Intel Xeon).", "r²SCAN single point with band energies, 2 runs (14 atoms, 100 k-points): 40 s (bands at 6 k-points) and 40 s (bands at 3 k-points) on 4 vCPUs (Intel Xeon).", "G₀W₀@HSE06 quasiparticle energies without the basis correction, with their ground state (14 atoms, 15 k-points, 858 bands, 100 eV screening cutoff): 7.2 min on 4 vCPUs (Intel Xeon).", "G₀W₀@HSE06 quasiparticle energies with the basis correction, with their ground state (14 atoms, 15 k-points, 500 bands, 101 eV screening cutoff): 7.0 min on 4 vCPUs (Intel Xeon).", "r²SCAN+SOC single point with band energies (14 atoms, 54 k-points, with a search for the band edges over many further k-points): 44 s on 16 vCPUs (Intel Xeon).", "Together these used 1.7 vCPU-hours."]}}